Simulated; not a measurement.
{"property": "adsorption energy", "adsorbate": "H2O", "adsorbate_name": "water", "adsorbate_formula": "H2O", "surface": "bare β-Mo₂N(001)", "series": ["Adsorption of the hydrides of C, N, O and F on bare β-Mo₂N(001), changing the element", "Adsorption of water and the alcohols, ROH, on bare β-Mo₂N(001), changing the group R", "Adsorption of OHx on bare β-Mo₂N(001), changing the number of H", "Adsorption of oxidants on bare β-Mo₂N(001), changing the oxidant", "Adsorption of H2O on the bare (100) faces of cubic nitrides and carbides, changing the compound"], "definition": "The energy of the slab with one adsorbate, less those of the relaxed clean slab and the free adsorbate, so that a negative one means binding. It has no zero-point, thermal or spin–orbit term.", "method": "Plane-wave PAW DFT, with a dipole correction and Gaussian smearing of 0.2 eV, extrapolated to none. r²SCAN+rVV10 relaxed the slabs at a cutoff of 570 eV with a shifted 2×2 mesh, and their energies are single points with a Γ-centred 3×3 mesh. rev-vdW-DF2, vdW-DF2 and RPBE each relaxed the lowest structure and its references again, with no search of its own (so a looser form may be lower in it) and with the slab scaled to its own lattice, at 510 eV (570 for vdW-DF2). The free adsorbate is in a box, at Γ with 0.01 eV of smearing. The DFT code's cutoffs are the middle of a smooth edge, and its single points have its search for lower electronic states. The slab's runs have no spin, though r²SCAN+rVV10 would lower the clean one's free energy at this smearing by 0.04 eV by making it magnetic, which is probably an artefact.", "slab": "The slab was cut from the bulk crystal, with 4 atomic layers. The lowest 2 are held at the bulk's places. The best arrangements from annealing with the learned potential PET-MAD-S were at most 0.01 eV lower in DFT. Its cell has 64 Mo and 32 N, and one adsorbate on one side, which is 0.69 per nm².", "search": "The learned potential PET-MAD with D3 and another learned potential proposed poses from 208 starts and 24 further moves. DFT took a few steps in 10 trials, and went on to relax 4. The search was for the whole molecule, and didn't look for its reactions, whose products may lie much lower. Starts were put in contact, so a barrier may lie between the gas and a structure here.", "known_errors": "Against 5 measured energies of small molecules on RuO₂, IrO₂ and TiN, r²SCAN+rVV10 failed our check. It missed them by 0.47 eV on average (41% of their mean), mostly binding too strongly. The other methods' errors in the energies were 31% in rev-vdW-DF2, 17% in vdW-DF2 and 36% in RPBE. Against the RPA on its own structures, on Cu, Ru, Mo and TiN, r²SCAN+rVV10 bound molecules more strongly by 0.42 eV on average (44%, in 38 cases), and atoms and radicals by 0.45 eV (12%, in 17). rev-vdW-DF2 did so by 21% and 13%. In 70 random cases, two searches that were at least as thorough as this one differed by over 0.05 eV in five (by up to 1.2 eV, or about 50%), and in a sixth only one of them found a minimum with the molecule whole. So a lower structure is missed in a few per cent or more. In 25 cases, 1.3 to 2 times the area moved the energy by 0.02 eV on average (1%), and 0.19 at most. On ten metallic faces two more held layers moved CO's and O's energies by 0.06 eV on average (2%), and by 0.13 at most.", "notes": ["The energies here count from a higher, metastable form."], "adsorption_energy_eV": {"r²SCAN+rVV10": -0.88, "rev-vdW-DF2": -0.78, "vdW-DF2": -0.67, "RPBE": -0.35}, "agreement": "The 4 functionals agree on the sign. They span 0.53 eV, or 60% of r²SCAN+rVV10's value.", "log10_of_the_desorption_rate_per_s": {"about": "Only an estimate, which takes the binding energy for the barrier. Its prefactor of 1e15 per second is assumed, and could be off by two or three powers of ten. Each 0.1 eV of error in the energy is about another, and r²SCAN+rVV10 mostly binds too strongly, so the true rate is probably higher, and may lie outside the range. A reaction may come first.", "150 °C": {"r²SCAN+rVV10": 5, "range_over_the_functionals": [5, 11]}, "300 °C": {"r²SCAN+rVV10": 7, "range_over_the_functionals": [7, 12]}}, "in_r²SCAN+rVV10": {"geometry": {"about": "A bond here is a distance within 0.4 Å of the sum of two covalent radii, or 0.3 Å with H.", "binding": "Its O is bonded to 1 Mo of the surface.", "bonds_to_the_surface": {"adsorbate O (which had bonds to 2 H) to surface Mo (which had 3 N among its neighbours)": {"ang": [2.28], "bond_index_ICOBI": [0.27]}}, "height_of_its_lowest_O_over_the_outermost_Mo_and_N_ang": 2.16, "its_most_changed_bonds_free_and_adsorbed_ang": {"O–H": [[0.96, 0.969], [0.96, 0.967]]}, "angles_free_and_adsorbed_deg": {"at its bonded O": [[104.4], [105.6]]}, "largest_move_in_the_slab_but_for_H_ang": {"N": 0.04}, "shortest_distance_to_its_periodic_images_ang": 10.51}, "parts_of_the_energy_eV": {"straining_the_slab": 0.06, "straining_the_adsorbate": 0.01, "joining_the_two_in_those_shapes": -0.95}, "rVV10's_term_within_the_whole_eV": -0.15, "bader_charges_e": {"net_on_the_adsorbate's_atoms": 0.01, "at_its_closest_bonds_before_and_after": {"adsorbate O (which had bonds to 2 H)": [-1.14, -1.19], "surface Mo (which had 3 N among its neighbours)": [0.94, 1.06]}}, "dipole_of_the_free_adsorbate_debye": 1.84, "work_function_clean_and_covered_eV": [3.79, 3.5], "d_band_centre_of_the_clean_site_from_the_fermi_level_eV": {"Mo": -0.35}, "vibrations": {"about": "Harmonic and unscaled. The slab is fixed but for atoms bonded to the adsorbate (unless 6.5 or more times as heavy as their partner), so some modes are partly the slab's. The zero-point change is with all of it fixed. The adsorbed list has only modes with over 12% of their kinetic energy on the adsorbate. Modes against the surface are rough, and those under 100 cm⁻¹ aren't listed.", "free_per_cm": [3914, 3808, 1639], "adsorbed_per_cm": [3767, 3673, 1604, 577, 505, 321, 232, 138, 128, 119], "change_of_zero_point_energy_on_adsorption_eV": 0.09}, "other_relaxed_structures": [{"binding": "Its O is bonded to 1 Mo of the surface.", "closest_bonds": ["adsorbate O (which had bonds to 2 H) to surface Mo (which had 2 N among its neighbours), 2.29 Å"], "energy_from_the_same_zero_eV": -0.85}], "structure": {"about": "In Å, from the slab's nearest atom, with z along the outward normal.", "cell_ang": [[12.014, 0.0, 0.0], [0.0, 12.014, 0.0], [0.0, 0.0, 23.0]], "adsorbate": ["O -0.11 0.00 2.28", "H -0.50 0.85 2.52", "H -0.79 -0.67 2.47"], "nearest_atoms_of_the_slab": ["Mo 0.00 0.00 0.00", "N -1.51 -1.52 0.22", "N 1.52 1.51 0.23", "Mo 0.01 3.01 -0.13", "Mo -3.02 -0.02 -0.13", "Mo -0.01 -3.03 -0.13", "Mo 3.02 0.00 -0.13", "Mo -3.03 -3.04 -0.03", "Mo -2.99 2.98 -0.03", "N 0.00 -0.01 -2.06"]}}, "as_the_other_functionals_relaxed_it": {"rev-vdW-DF2": {"lattice_longer_by_percent": 0.3, "bond_from_its_O_to_Mo_ang": 2.29}, "vdW-DF2": {"lattice_longer_by_percent": 2.9, "bond_from_its_O_to_Mo_ang": 2.35}, "RPBE": {"lattice_longer_by_percent": 1.0, "bond_from_its_O_to_Mo_ang": 2.39}}, "orbital_levels_from_the_vacuum_eV": {"about": "An empty level within 1.2 eV of the vacuum is left out.", "r²SCAN+rVV10": {"free_adsorbate": {"highest_filled": -7.59}}}, "runs_below": "They are those on the slab with its adsorbate, and any that ran out of memory. The references' had like inputs, and are left out with their warnings. The first steps were stopped after six on purpose, which the DFT code can call a failure.", "run_times": ["relaxations with a learned potential, and not DFT (99 atoms): 19 s on one shared H100.", "search for poses with the learned potential PET-MAD-S 1.6.0 and D3 (99 atoms): 697 s on 16 vCPUs (AMD EPYC).", "r²SCAN+rVV10 first steps from several poses in the DFT code, 3 runs (99 atoms): 662 to 1,838 s each on 8 vCPUs (AMD EPYC, Intel Xeon).", "r²SCAN+rVV10 relaxation, 3 runs (99 atoms): 142 to 485 s each on 8 vCPUs (AMD EPYC, Intel Xeon).", "r²SCAN+rVV10 forces at displaced structures, for vibrations, in the DFT code (99 atoms): 2,383 s on 8 vCPUs (AMD EPYC).", "r²SCAN+rVV10 single point, 3 runs (99 atoms): 280 to 617 s each on 16 vCPUs (AMD EPYC).", "rev-vdW-DF2 relaxation (99 atoms): 354 s on 8 vCPUs (AMD EPYC).", "rev-vdW-DF2 single point (99 atoms): 109 s on 16 vCPUs (AMD EPYC).", "vdW-DF2 relaxation (99 atoms): 614 s on 8 vCPUs (AMD EPYC).", "vdW-DF2 single point (99 atoms): 130 s on 16 vCPUs (AMD EPYC).", "RPBE relaxation (99 atoms): 507 s on 8 vCPUs (AMD EPYC).", "RPBE single point (99 atoms): 84 s on 16 vCPUs (AMD EPYC)."]}